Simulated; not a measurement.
{"formula": "Co3NiN", "space_group": "Pm-3m", "property": "orbital make-up of the electronic states", "method": {"name": "r²SCAN, with Löwdin's projections of the states", "program": "our DFT code", "known_error": "In our tests on 61 crystals, our DFT code and VASP agreed within 0.05 eV on a centre and 1 point on a share nine times in ten, but another choice of orbitals often changes a share by 10 to 60% of itself, and typically moves a centre by 0.1 eV, or by 0.3 for an early metal's d and 0.7 for a metal's p."}, "notes": ["Our DFT code projects the states on free atoms' orbitals, made orthogonal by Löwdin's method, and our own script averages over energy, so counts and shares are approximate.", "A shell's centre is the mean energy of the middle 80% of its filled states, over all its element's atoms, and its marks are the means around their 10% and 90% points. Its count includes its share of the bonds, so a formally empty shell has one too.", "What a shell has below the lowest energy that is counted, as in the 2s bands of N, O and F, is left out, so its count can be short.", "Energies are from the Fermi level, and states are counted down to −12 eV. A shell may have gaps between its marks, so its centre is a mean and needn't be a level. Weight in a distant band can pull a mark far out, and the centre too.", "Densities of states are of both spins, and are converged to about 5%, except beside narrow peaks and in dips. Those at the Fermi level are averaged over about 0.1 eV, so beside a steep edge they take in its tail.", "The rest of the states lies in shells that aren't named, such as most elements' outer s, or in no orbital, as between the atoms. Most metals' empty p shells aren't projected on, so their neighbours' counts and shares take in part of that weight.", "The remaining notes are on the crystal's structure and ground state.", "r²SCAN can give a metal moments that are too large, or that the real one lacks, and can choose the wrong order."], "structure": {"cell": {"a": 3.702}, "sites": [["Co", "3c", 0, 0.5, 0.5], ["Ni", "1a", 0, 0, 0], ["N", "1b", 0.5, 0.5, 0.5]], "relaxed_in": "r²SCAN", "starting_structure": "a calculated one from the Alexandria database"}, "values": {"filled_shells": {"Co 3d": {"electrons_per_atom": 7.7, "centre_eV": -2.75, "lower_mark_eV": -5.5, "upper_mark_eV": -0.8}, "Ni 3d": {"electrons_per_atom": 8.9, "centre_eV": -1.82, "lower_mark_eV": -3.6, "upper_mark_eV": -0.6}, "N 2p": {"electrons_per_atom": 4.4, "centre_eV": -7.33, "lower_mark_eV": -8.9, "upper_mark_eV": -3.1}}, "states_at_the_fermi_level_per_eV_per_atom": 0.99, "mean_states_per_eV_per_atom_in_ranges_from_the_fermi_level": {"−1.5 to 0 eV": 1.2, "−0.3 to 0 eV": 0.93, "0 to 0.3 eV": 0.77, "0 to 1.5 eV": 0.79}, "shares_at_the_fermi_level_percent": {"Co 3d": 64, "Ni 3d": 29, "N 2p": 3, "the rest": 4}, "states_at_the_fermi_level_per_eV_per_atom_of_its_element": {"Co 3d": 1.06, "Ni 3d": 1.45, "N 2p": 0.15}}, "ground_state": {"method": "r²SCAN", "program": "our DFT code", "energy_above_hull_meV_per_atom": 97, "magnetic_order": "ferromagnetic"}, "notes_on_the_results": {"notes": ["Within 1.5 eV of the Fermi level the density of states, per eV and atom and averaged over about 0.1 eV, is highest (2.33) at the lower end of that range. Within 1.5 eV of the Fermi level it is lowest (0.28) at the upper end of that range."]}, "run_times": {"this_property": ["Our DFT code, r²SCAN single point with density of states (5 atoms, 10×10×10 k-mesh, 18×18×18 k-mesh for the density of states, spin-polarised): 36 s on 4 vCPUs (Intel Xeon)."]}}